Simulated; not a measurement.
{"formula": "C12H8CdN2O3S2", "space_group": "P-1", "property": "relaxed structure and formation energy", "method": {"name": "r²SCAN+rVV10", "program": "dft", "known_error": "On molecular and organic crystals with hydrogen in our tests, none with a Hubbard U, it put 14 formation energies 0.1 eV per atom below their measured enthalpies, and made volumes 5% too small, on average. Its competing phases and elements may have used any of our builds. Put on one zero, their energies agreed within 0.13 meV per atom in nine of ten, but about one magnetic run in fifty ended in another state."}, "notes": ["The hull is built from a list of measured and predicted phases of these elements, in the same method. Most of those were relaxed by a learned potential and then loosely by DFT, which in a few left the potential's cell as it was.", "The formation energy leaves out zero-point energy, which matters with so much hydrogen.", "An organic compound can lie far above the hull and still keep, since its bonds change only over high barriers.", "The groups are judged by their atoms' distances, and leave out bonds to metals.", "A label such as N1 counts that element's sites, in the structure's order.", "The formation energy is relative to N₂ molecules, H₂ molecules, hcp Cd, graphite, O₂ molecules and orthorhombic S₈.", "Our list of phases has no other structure of this formula, so none was compared.", "The gap in r²SCAN+rVV10 is typically 20 to 30% too narrow, by our tests."], "structure": {"cell": {"a": 6.395, "b": 9.17, "c": 10.5, "alpha": 76.35, "beta": 83.51, "gamma": 83.22}, "sites": [["N", "2i", 0.2252, 0.1801, 0.3911], ["N", "2i", 0.2383, 0.1159, 0.1491], ["H", "2i", 0.1823, 0.3307, 0.5114], ["H", "2i", 0.2013, 0.1357, 0.718], ["H", "2i", 0.2054, 0.1837, 0.9517], ["H", "2i", 0.2472, 0.919, 0.9164], ["H", "2i", 0.2602, 0.8618, 0.7064], ["H", "2i", 0.3105, 0.7059, 0.105], ["H", "2i", 0.3218, 0.6732, 0.5674], ["H", "2i", 0.3472, 0.6158, 0.3469], ["Cd", "2i", 0.1983, 0.3553, 0.1878], ["C", "2i", 0.2072, 0.2122, 0.5085], ["C", "2i", 0.2182, 0.1011, 0.6253], ["C", "2i", 0.2316, 0.0865, 0.0322], ["C", "2i", 0.2512, 0.952, 0.6184], ["C", "2i", 0.2555, 0.9394, 0.013], ["C", "2i", 0.2553, 0.0344, 0.3825], ["C", "2i", 0.2654, 0.0007, 0.2547], ["C", "2i", 0.2713, 0.9145, 0.4947], ["C", "2i", 0.2894, 0.8204, 0.1182], ["C", "2i", 0.2941, 0.8486, 0.2439], ["C", "2i", 0.3061, 0.7627, 0.4798], ["C", "2i", 0.3186, 0.731, 0.3589], ["O", "2i", 0.1755, 0.6678, 0.8937], ["O", "2i", 0.3355, 0.4111, 0.9735], ["O", "2i", 0.4847, 0.5656, 0.7718], ["S", "2i", 0.0912, 0.454, 0.7526], ["S", "2i", 0.2881, 0.5326, 0.8579]], "relaxed_in": "r²SCAN+rVV10", "before_relaxation": {"source": "a measured one from the Crystallography Open Database", "space_group": "P-1", "cell": {"a": 6.486, "b": 9.253, "c": 10.621, "alpha": 76.58, "beta": 83.52, "gamma": 83.5}, "sites": [["N", "2i", 0.2269, 0.1858, 0.3874], ["N", "2i", 0.2388, 0.1213, 0.1481], ["H", "2i", 0.1917, 0.3173, 0.5096], ["H", "2i", 0.2009, 0.1347, 0.6993], ["H", "2i", 0.2121, 0.169, 0.9611], ["H", "2i", 0.2453, 0.9284, 0.932], ["H", "2i", 0.2587, 0.8873, 0.6872], ["H", "2i", 0.3086, 0.731, 0.1046], ["H", "2i", 0.312, 0.6943, 0.5482], ["H", "2i", 0.3386, 0.6416, 0.3495], ["Cd", "2i", 0.2031, 0.3591, 0.1857], ["C", "2i", 0.2097, 0.2176, 0.5043], ["C", "2i", 0.2174, 0.1085, 0.6191], ["C", "2i", 0.2322, 0.0904, 0.0325], ["C", "2i", 0.2498, 0.9615, 0.6115], ["C", "2i", 0.254, 0.9455, 0.014], ["C", "2i", 0.2551, 0.0409, 0.3793], ["C", "2i", 0.2644, 0.0069, 0.2535], ["C", "2i", 0.2697, 0.922, 0.4897], ["C", "2i", 0.2882, 0.8281, 0.1168], ["C", "2i", 0.292, 0.8563, 0.2423], ["C", "2i", 0.3008, 0.7717, 0.4751], ["C", "2i", 0.3143, 0.7403, 0.357], ["O", "2i", 0.1853, 0.674, 0.8877], ["O", "2i", 0.3245, 0.4196, 0.9717], ["O", "2i", 0.4831, 0.5621, 0.7741], ["S", "2i", 0.0923, 0.4618, 0.7522], ["S", "2i", 0.2875, 0.5371, 0.8564]]}}, "values": {"formation_energy_eV_per_atom": -0.245, "energy_above_hull_meV_per_atom": 218, "cohesive_energy_eV_per_atom": 5.13, "band_gap_eV": 2.59, "gap_is_direct": false, "least_direct_gap_eV": 2.65, "density_g_per_cm3": 2.27, "volume_Å3_per_atom": 10.57, "magnetic_order": "none", "covalent_groups_of_non_metals_per_formula_unit": {"C12H8N2": 1, "S2O3": 1}, "dimensions_of_bonding": 1, "is_polar": false, "nearest_neighbours_Å": {"H–C": 1.08, "N–C": 1.32, "C–C": 1.36, "O–S": 1.46, "S–S": 2.06, "Cd–O": 2.28}, "neighbours": {"N1 and N2": "2 C at 1.32 to 1.35 Å (119° apart) and 1 Cd at 2.31 to 2.36 Å", "H1, H2, H3, H4, H5, H6, H7 and H8": "1 C at 1.08 to 1.09 Å", "Cd": "3 O (1 at 2.28, 1 at 2.35 and 1 at 2.68 Å), 2 N at 2.31 and 2.36 Å and 1 S at 2.52 Å [1 more S at 3.21 Å]", "C1 and C3": "1 H at 1.09 Å, 1 N at 1.32 Å and 1 C at 1.40 Å (N–C–C 122 to 123°)", "C2, C4, C5, C9, C11 and C12": "1 H at 1.08 to 1.09 Å and 2 C at 1.36 to 1.43 Å (C–C–C 119 to 121°)", "C6 and C7": "1 N at 1.35 Å and 2 C at 1.41 to 1.44 Å", "C8 and C10": "3 C at 1.41 to 1.43 Å", "O1": "1 S at 1.46 Å and 1 Cd at 2.68 Å (S–O–Cd 97°)", "O2 and O3": "1 S at 1.47 to 1.48 Å and 1 Cd at 2.28 to 2.35 Å (S–O–Cd 131 to 134°)", "S1": "1 S at 2.06 Å and 1 Cd at 2.52 Å (S–S–Cd 88°)", "S2": "3 O (1 at 1.46, 1 at 1.47 and 1 at 1.48 Å) and 1 S at 2.06 Å"}, "lowest_mixture_of_other_formulas": [{"formula": "C", "share_of_atoms": 0.429}, {"formula": "(NH4)2SO4", "space_group": "Pna2_1", "share_of_atoms": 0.402, "formation_energy_eV_per_atom": -0.92, "structure_is_from": "the Materials Project"}, {"formula": "(NH4)2S", "space_group": "Fm-3m", "share_of_atoms": 0.098, "formation_energy_eV_per_atom": -0.377, "structure_is_from": "OQMD"}, {"formula": "CdS", "space_group": "P6_3mc", "share_of_atoms": 0.071, "formation_energy_eV_per_atom": -0.786, "structure_is_from": "the Materials Project"}], "energy_above_that_mixture_meV_per_atom": 218}, "measured": ["Measured at an unlisted temperature: a = 6.486 Å, b = 9.253 Å, c = 10.621 Å, α = 76.58°, β = 83.52° and γ = 83.50° (Acta Crystallographica C, 2004; COD 2014482). The relaxed volume is 3.5% smaller. In the measured cell, the relaxed fractional coordinates put every atom but H within 0.11 Å of its measured place, and every H within 0.28 Å. A measured place of H is often rough, above all where it was found with X-rays, which hardly see H and put it too near the atom that it is bonded to."], "notes_on_the_results": {"notes": ["DFT reaches this structure both by itself and after a learned potential has taken the relaxation's first steps. No distortion of lower symmetry was looked for, except any that an order of spins or orbitals brings, so the crystal may be unstable against one.", "Through its 2 N and 3 O, Cd shares corners with 3 S. Through its 3 O, S2 shares corners with 3 Cd. That count leaves out C.", "The strongest bonds, judged by their lengths, form chains, and the shortest contact between those is H–H at 2.37 Å. Between atoms other than H it is C–O at 3.15 Å.", "No moments survive from a start with parallel spins.", "The band gap is indirect, from a point near k = (−0.04, 0.54, 0.34) to the zone-boundary point k = (0.5, 0, 0). The least direct gap lies at a point near k = (0.33, 0.2, −0.13). Here k is in the reciprocal axes of the conventional cell."]}, "run_times": {"relaxation_and_ground_state": ["The learned potential PET-MAD, first guess at the structure, which DFT may not use (56 atoms): 29 s on 4 vCPUs (Intel Xeon).", "r²SCAN+rVV10 single point, 2 runs (56 atoms, 18 k-points, spin-polarised): 18 to 19 s each on 16 vCPUs (AMD EPYC).", "r²SCAN+rVV10 relaxation, 4 runs (56 atoms): from 16 s (12 k-points, 4 steps) to 41 s (18 k-points, 11 steps) on 16 vCPUs (AMD EPYC), summing to 2.0 min.", "r²SCAN+rVV10 single point with band energies, 2 runs (56 atoms, 18 k-points): 23 s (bands at 52 k-points) and 32 s (bands at 95 k-points) on 16 vCPUs (AMD EPYC).", "Together these used 59 vCPU-minutes."]}}